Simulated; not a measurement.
{"formula": "Mg4Pd2Ag", "space_group": "R-3m", "property": "Bader charges", "method": {"name": "r²SCAN, with Bader's analysis of the density", "program": "our DFT code", "known_error": "In our tests on over 100 crystals, our DFT code's and VASP's mean charges of an element differed by 0.01 e in the median, and by about 0.3 e at most, in perchlorates, where our DFT code's match a calculation with all the electrons."}, "notes": ["Sites are numbered by element in the order of the structure's list, and are given only where an element's atoms differ by 0.05 e or more.", "A Bader charge is not an oxidation state: in a salt it's usually smaller, and in an alloy it also counts how the atoms share the space.", "Our own script averages the atoms' charges, and gives any maximum of the density on a bond between two like atoms of a non-metal or metalloid to those atoms.", "Electrons between the atoms, as in an electride, count as an atom's unless the density has a maximum there."], "structure": {"cell": {"a": 4.547, "c": 21.364}, "sites": [["Mg", "6c", 0, 0, 0.1312], ["Mg", "6c", 0, 0, 0.3863], ["Pd", "6c", 0, 0, 0.2576], ["Ag", "3a", 0, 0, 0]], "relaxed_in": "r²SCAN", "starting_structure": "a calculated one from the Alexandria database"}, "values": {"mean_charges_e": {"Mg": 1.51, "Pd": -2.46, "Ag": -1.11}, "charges_of_unlike_sites_e": {"Mg1": 1.48, "Mg2": 1.54}, "mean_basin_volumes_Å3": {"Mg": 6.9, "Pd": 37.5, "Ag": 24.8}}, "ground_state": {"method": "r²SCAN", "program": "our DFT code", "energy_above_hull_meV_per_atom": 38, "magnetic_order": "none"}, "run_times": {"this_property": ["Our DFT code, r²SCAN single point with Bader charges (7 atoms, 864 k-points): 17 s on 4 vCPUs (AMD EPYC)."]}}